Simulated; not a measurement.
{"formula": "CaYIr", "space_group": "C2/m", "property": "orbital make-up of the electronic states", "method": {"name": "r²SCAN, with Löwdin's projections of the states", "program": "our DFT code", "known_error": "In our tests on 61 crystals, our DFT code and VASP agreed within 0.05 eV on a centre and 1 point on a share nine times in ten, but another choice of orbitals often changes a share by 10 to 60% of itself, and typically moves a centre by 0.1 eV, or by 0.3 for an early metal's d and 0.7 for a metal's p."}, "notes": ["Our DFT code projects the states on free atoms' orbitals, made orthogonal by Löwdin's method, and our own script averages over energy, so counts and shares are approximate.", "A shell's centre is the mean energy of the middle 80% of its filled states, over all its element's atoms, and its marks are the means around their 10% and 90% points. Its count includes its share of the bonds, so a formally empty shell has one too.", "Energies are from the Fermi level, and states are counted down to −12 eV, or −17 for Y 4d. A shell may have gaps between its marks, so its centre is a mean and needn't be a level. Weight in a distant band can pull a mark far out, and the centre too.", "Densities of states are of both spins, and are converged to about 5%, except beside narrow peaks and in dips. Those at the Fermi level are averaged over about 0.1 eV, so beside a steep edge they take in its tail.", "The rest of the states lies in shells that aren't named, such as most elements' outer s, or in no orbital, as between the atoms. Most metals' empty p shells aren't projected on, so their neighbours' counts and shares take in part of that weight.", "The empty d shell of Ca is projected on for the shares, and not for the counts.", "The d shells of Ca and Y are wide enough to take in part of the neighbours' states, so their weight in the filled states and at the Fermi level can be too high.", "These states are calculated without spin–orbit coupling, which would split Ir 5d."], "structure": {"cell": {"a": 11.946, "b": 4.099, "c": 8.126, "beta": 126.6}, "sites": [["Ca", "4i", 0.0767, 0, 0.365], ["Y", "4i", 0.3118, 0, 0.908], ["Ir", "4i", 0.3776, 0, 0.3145]], "relaxed_in": "r²SCAN", "starting_structure": "a calculated one from the Alexandria database"}, "values": {"filled_shells": {"Y 4d": {"electrons_per_atom": 2.1, "centre_eV": -1.79, "lower_mark_eV": -3.3, "upper_mark_eV": -0.3}, "Ir 5d": {"electrons_per_atom": 8.4, "centre_eV": -2.36, "lower_mark_eV": -3.4, "upper_mark_eV": -1.3}}, "states_at_the_fermi_level_per_eV_per_atom": 0.61, "mean_states_per_eV_per_atom_in_ranges_from_the_fermi_level": {"−1.5 to 0 eV": 0.64, "−0.3 to 0 eV": 0.55, "0 to 0.3 eV": 0.56, "0 to 1.5 eV": 0.81}, "shares_at_the_fermi_level_percent": {"Y 4d": 41, "Ca 3d": 16, "Ir 5d": 16, "the rest": 27}, "states_at_the_fermi_level_per_eV_per_atom_of_its_element": {"Ca 3d": 0.29, "Y 4d": 0.76, "Ir 5d": 0.29}}, "ground_state": {"method": "r²SCAN", "program": "our DFT code", "energy_above_hull_meV_per_atom": 62, "magnetic_order": "none"}, "notes_on_the_results": {"notes": ["Within 1.5 eV of the Fermi level the density of states, per eV and atom and averaged over about 0.1 eV, is highest (1.58) at the lower end of that range. Within 1.5 eV of the Fermi level it is lowest (0.41) at −0.50 eV."]}, "run_times": {"this_property": ["Our DFT code, r²SCAN single point with density of states, 2 runs (6 atoms, 10×10×10 k-mesh, 18×18×18 k-mesh for the density of states): 63 to 77 s each on 16 vCPUs (AMD EPYC).", "Of these, the runs added for the analysis of the shells (methods run: r²SCAN) used 21 vCPU-minutes.", "Of these, the runs added for the analysis of the Fermi level (methods run: r²SCAN) used 17 vCPU-minutes.", "A calculation may also rest on runs that weren't added for it."]}}